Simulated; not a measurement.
{"series": "Ions by the loss of X from In(OMe)X, in the gas", "what_changes": "the ligand X", "about": "These values are gathered from the members' own records, and the series may have further members that aren't given here. A pair of members is compared in the methods that have both. The methods disagree on it if two put it in opposite orders, each by more than any stated margin, and it's otherwise too close to tell if one is within that margin. Signs are counted likewise. A percentage is null where the mean size is within the margin. Agreement between methods doesn't show that they're right.", "quantities": [{"quantity": "the threshold at 0 K of dissociative attachment, with the electron on what is lost, in eV", "methods_and_checks": ["A threshold is the least energy that an electron has to bring for the parts at rest, with no barrier or resonance calculated, and a negative one means that the step gives out energy. Single points in PySCF, in a triple-zeta basis with diffuse functions (quadruple zeta for CCSD(T)), on ωB97X-D3(BJ) structures, with a shared spin–orbit shift and, unless the value is vertical, zero-point energy. A member may never have been made. Each ion has the lowest form that any start reached. Other isomers weren't searched for, and may lie lower. Thresholds of attachment aren't checked against measurements."], "members": [{"member": "e⁻ + InH(OMe) → In(OMe) + H⁻ (X = H)", "ωB97M-V": 0.13, "PBE0-D3(BJ)": 0.28, "r²SCAN-D4": 0.33, "B2GP-PLYP-D3(BJ)": 0.21, "CCSD(T)": 0.09}, {"member": "e⁻ + InMe(OMe) → In(OMe) + CH3⁻ (X = Me)", "ωB97M-V": 0.61, "PBE0-D3(BJ)": 0.75, "r²SCAN-D4": 0.77, "B2GP-PLYP-D3(BJ)": 0.59, "CCSD(T)": 0.54}, {"member": "e⁻ + InCl(OMe) → In(OMe) + Cl⁻ (X = Cl)", "ωB97M-V": -1.58, "PBE0-D3(BJ)": -1.44, "r²SCAN-D4": -1.34, "B2GP-PLYP-D3(BJ)": -1.6, "CCSD(T)": -1.61}, {"member": "e⁻ + In(OMe)2 → In(OMe) + OCH3⁻ (X = OMe, methoxo)", "ωB97M-V": -0.4, "PBE0-D3(BJ)": -0.32, "r²SCAN-D4": -0.2, "B2GP-PLYP-D3(BJ)": -0.41, "CCSD(T)": -0.42}], "agreement": {"margin": 0.05, "all methods": {"on_each_member's_sign": {"agree": 4, "disagree": 0}, "on_each_pair's_order": {"agree": 6, "disagree": 0}}, "PBE0-D3(BJ) against ωB97M-V": {"on_each_member's_sign": {"agree": 4, "disagree": 0}, "on_each_pair's_order": {"agree": 6, "disagree": 0}, "mean_difference": 0.128, "mean_absolute_difference_as_percent_of_the_mean_size": 18.8, "mean_absolute_difference_in_changes_between_members_as_percent_of_their_mean_size": 3.0}, "r²SCAN-D4 against ωB97M-V": {"on_each_member's_sign": {"agree": 4, "disagree": 0}, "on_each_pair's_order": {"agree": 6, "disagree": 0}, "mean_difference": 0.2, "mean_absolute_difference_as_percent_of_the_mean_size": 29.4, "mean_absolute_difference_in_changes_between_members_as_percent_of_their_mean_size": 3.4}, "B2GP-PLYP-D3(BJ) against ωB97M-V": {"on_each_member's_sign": {"agree": 4, "disagree": 0}, "on_each_pair's_order": {"agree": 6, "disagree": 0}, "mean_difference": 0.0075, "mean_absolute_difference_as_percent_of_the_mean_size": 4.8, "mean_absolute_difference_in_changes_between_members_as_percent_of_their_mean_size": 4.4}, "CCSD(T) against ωB97M-V": {"on_each_member's_sign": {"agree": 4, "disagree": 0}, "on_each_pair's_order": {"agree": 6, "disagree": 0}, "mean_difference": -0.04, "mean_absolute_difference_as_percent_of_the_mean_size": 5.9, "mean_absolute_difference_in_changes_between_members_as_percent_of_their_mean_size": 2.3}}}, {"quantity": "the threshold at 0 K of dissociative ionisation, in eV", "methods_and_checks": ["A threshold is the least energy that an electron has to bring for the parts at rest, with no barrier or resonance calculated, and a negative one means that the step gives out energy. Single points in PySCF, in a triple-zeta basis with diffuse functions (quadruple zeta for CCSD(T)), on ωB97X-D3(BJ) structures, with a shared spin–orbit shift and, unless the value is vertical, zero-point energy. A member may never have been made. Each ion has the lowest form that any start reached. Other isomers weren't searched for, and may lie lower. The check that follows covers only the members that are marked as within it. On 16 measured thresholds of dissociative ionisation (of halomethanes, three hydrides and three carbonyls), ωB97M-V is off by a mean of 0.25 eV (2.1%), which passes the limit of 3% that was set beforehand, as do its trends."], "members": [{"member": "e⁻ + InH(OMe) → In(OMe)⁺ + H + 2 e⁻ (X = H)", "ωB97M-V": 9.14, "PBE0-D3(BJ)": 9.02, "r²SCAN-D4": 9.25, "B2GP-PLYP-D3(BJ)": 9.06, "CCSD(T)": 9.2}, {"member": "e⁻ + InMe(OMe) → In(OMe)⁺ + CH3 + 2 e⁻ (X = Me)", "ωB97M-V": 8.91, "PBE0-D3(BJ)": 8.83, "r²SCAN-D4": 8.88, "B2GP-PLYP-D3(BJ)": 8.88, "CCSD(T)": 8.98}, {"member": "e⁻ + InCl(OMe) → In(OMe)⁺ + Cl + 2 e⁻ (X = Cl)", "ωB97M-V": 10.26, "PBE0-D3(BJ)": 10.24, "r²SCAN-D4": 10.47, "B2GP-PLYP-D3(BJ)": 10.25, "CCSD(T)": 10.3}, {"member": "e⁻ + In(OMe)2 → In(OMe)⁺ + OCH3 + 2 e⁻ (X = OMe, methoxo)", "ωB97M-V": 9.31, "PBE0-D3(BJ)": 9.21, "r²SCAN-D4": 9.43, "B2GP-PLYP-D3(BJ)": 9.42, "CCSD(T)": 9.51}], "agreement": {"margin": 0.05, "all methods": {"on_each_member's_sign": {"agree": 4, "disagree": 0}, "on_each_pair's_order": {"agree": 6, "disagree": 0}}, "PBE0-D3(BJ) against ωB97M-V": {"on_each_member's_sign": {"agree": 4, "disagree": 0}, "on_each_pair's_order": {"agree": 6, "disagree": 0}, "mean_difference": -0.08, "mean_absolute_difference_as_percent_of_the_mean_size": 0.9, "mean_absolute_difference_in_changes_between_members_as_percent_of_their_mean_size": 7.6}, "r²SCAN-D4 against ωB97M-V": {"on_each_member's_sign": {"agree": 4, "disagree": 0}, "on_each_pair's_order": {"agree": 6, "disagree": 0}, "mean_difference": 0.103, "mean_absolute_difference_as_percent_of_the_mean_size": 1.2, "mean_absolute_difference_in_changes_between_members_as_percent_of_their_mean_size": 17.3}, "B2GP-PLYP-D3(BJ) against ωB97M-V": {"on_each_member's_sign": {"agree": 4, "disagree": 0}, "on_each_pair's_order": {"agree": 6, "disagree": 0}, "mean_difference": -0.0025, "mean_absolute_difference_as_percent_of_the_mean_size": 0.6, "mean_absolute_difference_in_changes_between_members_as_percent_of_their_mean_size": 14.0}, "CCSD(T) against ωB97M-V": {"on_each_member's_sign": {"agree": 4, "disagree": 0}, "on_each_pair's_order": {"agree": 6, "disagree": 0}, "mean_difference": 0.0925, "mean_absolute_difference_as_percent_of_the_mean_size": 1.0, "mean_absolute_difference_in_changes_between_members_as_percent_of_their_mean_size": 11.6}}}, {"quantity": "the threshold at 0 K of dissociative attachment, with the electron on what remains, in eV", "methods_and_checks": ["A threshold is the least energy that an electron has to bring for the parts at rest, with no barrier or resonance calculated, and a negative one means that the step gives out energy. Single points in PySCF, in a triple-zeta basis with diffuse functions (quadruple zeta for CCSD(T)), on ωB97X-D3(BJ) structures, with a shared spin–orbit shift and, unless the value is vertical, zero-point energy. A member may never have been made. Each ion has the lowest form that any start reached. Other isomers weren't searched for, and may lie lower. Thresholds of attachment aren't checked against measurements."], "members": [{"member": "e⁻ + InH(OMe) → In(OMe)⁻ + H (X = H)", "ωB97M-V": 0.78, "PBE0-D3(BJ)": 0.64, "r²SCAN-D4": 0.73, "B2GP-PLYP-D3(BJ)": 0.63, "CCSD(T)": 0.67}, {"member": "e⁻ + InMe(OMe) → In(OMe)⁻ + CH3 (X = Me)", "ωB97M-V": 0.55, "PBE0-D3(BJ)": 0.45, "r²SCAN-D4": 0.35, "B2GP-PLYP-D3(BJ)": 0.45, "CCSD(T)": 0.45}, {"member": "e⁻ + InCl(OMe) → In(OMe)⁻ + Cl (X = Cl)", "ωB97M-V": 1.9, "PBE0-D3(BJ)": 1.86, "r²SCAN-D4": 1.95, "B2GP-PLYP-D3(BJ)": 1.82, "CCSD(T)": 1.78}, {"member": "e⁻ + In(OMe)2 → In(OMe)⁻ + OCH3 (X = OMe, methoxo)", "ωB97M-V": 0.95, "PBE0-D3(BJ)": 0.83, "r²SCAN-D4": 0.91, "B2GP-PLYP-D3(BJ)": 1.0, "CCSD(T)": 0.99}], "agreement": {"margin": 0.05, "all methods": {"on_each_member's_sign": {"agree": 4, "disagree": 0}, "on_each_pair's_order": {"agree": 6, "disagree": 0}}, "PBE0-D3(BJ) against ωB97M-V": {"on_each_member's_sign": {"agree": 4, "disagree": 0}, "on_each_pair's_order": {"agree": 6, "disagree": 0}, "mean_difference": -0.1, "mean_absolute_difference_as_percent_of_the_mean_size": 9.6, "mean_absolute_difference_in_changes_between_members_as_percent_of_their_mean_size": 7.6}, "r²SCAN-D4 against ωB97M-V": {"on_each_member's_sign": {"agree": 4, "disagree": 0}, "on_each_pair's_order": {"agree": 6, "disagree": 0}, "mean_difference": -0.06, "mean_absolute_difference_as_percent_of_the_mean_size": 8.1, "mean_absolute_difference_in_changes_between_members_as_percent_of_their_mean_size": 18.0}, "B2GP-PLYP-D3(BJ) against ωB97M-V": {"on_each_member's_sign": {"agree": 4, "disagree": 0}, "on_each_pair's_order": {"agree": 6, "disagree": 0}, "mean_difference": -0.07, "mean_absolute_difference_as_percent_of_the_mean_size": 9.1, "mean_absolute_difference_in_changes_between_members_as_percent_of_their_mean_size": 14.7}, "CCSD(T) against ωB97M-V": {"on_each_member's_sign": {"agree": 4, "disagree": 0}, "on_each_pair's_order": {"agree": 6, "disagree": 0}, "mean_difference": -0.0725, "mean_absolute_difference_as_percent_of_the_mean_size": 8.9, "mean_absolute_difference_in_changes_between_members_as_percent_of_their_mean_size": 11.6}}}]}